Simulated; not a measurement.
{"material": "amorphous Zn₄₆Ga₃₂Sn₂₂ oxide", "nominal_atomic_percent": {"Ga": 13.45, "O": 57.98, "Sn": 9.24, "Zn": 19.33}, "how_its_cells_were_made": "The learned potential PET-MAD-S 1.6 cooled 6 melts of about 101 atoms (starting temperature 3400 to 3500 K) at 74 to 78 K/ps, with its pressure corrected to DFT's, to 45% of their starting temperature, and then to 300 K in a few ps. VASP, in r²SCAN+rVV10 without spin, then relaxed each glass's atoms and volume at 0 K. Springs kept the hot anions from pairing. So fast a quench leaves more disorder than a real glass has, and the composition may really crystallise or unmix.", "cell": "Number 3 of 6. One cell's values scatter about the glass's.", "atoms_in_the_cell": {"Ga": 12, "O": 57, "Sn": 10, "Zn": 19}, "structure": {"method": "A learned potential's quench, last relaxed in r²SCAN+rVV10 by our DFT code.", "cubic_cell_side_angstrom": 10.646, "positions_angstrom": {"Ga": [[10.6, 4.77, 6.22], [0.57, 4.16, 0.71], [2.3, 8.68, 3.09], [5.03, 8.56, 4.9], [6.74, 4.7, 1.24], [9.23, 1.48, 0.7], [7.68, 7.06, 4.68], [9.01, 7.01, 1.3], [3.53, 3.13, 6.67], [5.63, 3.7, 8.76], [5.92, 9.27, 7.65], [3.47, 0.27, 5.12]], "O": [[4.49, 9.64, 8.75], [10.61, 7.61, 0.34], [0.99, 1.69, 4.65], [4.13, 6.92, 4.54], [4.81, 7.07, 9.99], [3.71, 9.69, 3.75], [7.26, 10.57, 7.22], [7.71, 3.78, 2.49], [7.95, 0.9, 10.17], [9.81, 5.3, 1.28], [3.08, 10.28, 0.77], [1.49, 7.57, 4.39], [10.09, 8.73, 8.2], [3.59, 2.09, 5.06], [4.97, 4.75, 1.59], [5.75, 9.83, 0.96], [10.19, 3.83, 7.72], [0.01, 0.35, 0.33], [6.95, 4.12, 10.13], [3.9, 4.37, 9.33], [6.8, 5.52, 5.09], [9.72, 3.09, 10.56], [8.5, 8.87, 1.26], [7.13, 8.54, 8.97], [1.76, 2.82, 10.46], [0.69, 6.32, 6.95], [6.07, 5.44, 8.03], [3.28, 7.56, 7.03], [5.98, 7.9, 6.42], [6.68, 2.51, 4.99], [8.76, 6.11, 9.03], [3.62, 4.98, 6.66], [2.21, 5.03, 1.32], [7.26, 6.47, 0.8], [0.65, 9.55, 2.97], [8.97, 1.11, 2.49], [0.34, 3.43, 2.57], [3.1, 7.63, 1.8], [6.55, 8.32, 3.88], [1.88, 2.55, 7.23], [4.81, 2.18, 0.02], [9.95, 1.08, 7.94], [9.28, 4.23, 5.07], [2.19, 10.21, 6.24], [1.33, 4.68, 4.99], [5.02, 2.48, 7.49], [5.63, 1.39, 2.93], [3.65, 4.36, 3.85], [8.86, 6.61, 3.21], [5.0, 10.26, 5.92], [7.54, 3.15, 7.82], [3.05, 2.25, 2.13], [1.65, 0.05, 8.72], [2.04, 7.64, 9.31], [10.09, 10.37, 5.5], [8.97, 7.85, 5.67], [0.77, 5.23, 9.68]], "Sn": [[6.71, 6.67, 9.47], [2.45, 6.33, 5.63], [4.54, 0.81, 1.43], [9.41, 4.63, 3.13], [0.07, 6.96, 8.86], [0.73, 0.96, 6.59], [2.71, 9.19, 8.03], [2.04, 3.16, 3.71], [8.78, 4.1, 9.12], [3.55, 3.66, 0.56]], "Zn": [[8.08, 1.32, 8.28], [3.9, 5.98, 2.73], [6.89, 9.09, 2.28], [6.08, 1.24, 6.28], [1.83, 6.82, 0.55], [4.22, 8.71, 0.17], [1.91, 0.88, 10.52], [10.38, 0.56, 3.68], [8.81, 9.39, 6.79], [5.36, 6.02, 6.26], [10.44, 9.35, 1.28], [7.46, 1.91, 3.29], [7.52, 3.96, 5.96], [10.4, 10.3, 9.19], [5.06, 3.05, 3.89], [1.29, 3.57, 8.71], [7.37, 9.77, 10.4], [3.6, 6.23, 8.68], [10.52, 8.5, 4.77]]}}, "density": {"method": "The volume that VASP's r²SCAN+rVV10 gave after the learned potential's quench.", "known_error": "It was 4% from the measured density (root mean square) in 45 oxide glasses and dense films.", "g_per_cm3": 5.75}, "thermal_conductivity": {"method": "Calculated by the harmonic theory of Allen and Feldman, in r²SCAN+rVV10 without spin, by our plane-wave PAW DFT code. That relaxed the cell's atoms again at its volume, to 0.003 eV/Å, and found its force constants by perturbation theory, at 500 eV and Γ. They were interpolated to 4×4×4 wavevectors, with the long-ranged forces of the Born charges. A mode's diffusivity sums its couplings to the others by the heat flux, and we gave that sum's delta function a Gaussian's standard deviation of 1 meV, which is four spacings of the lower half of the modes. The modes have Bose–Einstein statistics, and the structure is frozen at every temperature. Anharmonicity, the long free paths of sound waves, any electrons' heat and a film's interfaces are left out.", "known_error": "It usually reads low, and it failed its check on films. For about 55 bulk oxide glasses at room temperature, it gave a median 0.8 of the measured value, and 0.65 to 1.1 for eight in ten. About a quarter of those were measured as diffusivities, which we multiplied by our own heat capacities. For 19 oxide and nitride films the median was 0.8 too, but that range was 0.5 to 1.6, and it predicted the changes between one laboratory's films no better than assuming none. In–Zn and In–Ga–Zn oxides read 0.45 to 0.75, and no oxide of Hf or Zr could be checked. Other temperatures are nearly unchecked, and the cold values can be much lower still, as Si₃N₄'s was at 100 K.", "at_300_k_w_per_m_k": 0.807, "along_x_y_and_z_at_300_k_w_per_m_k": [0.809, 0.819, 0.792], "by_temperature_w_per_m_k": {"100 K": 0.466, "150 K": 0.603, "200 K": 0.696, "250 K": 0.761, "300 K": 0.807, "400 K": 0.863, "500 K": 0.893, "600 K": 0.912}}, "dielectric_response": {"method": "Perturbation theory in r²SCAN+rVV10 by our DFT code, on a shifted 2×2×2 mesh, with the ions' part from the harmonic modes at Γ. One soft mode can dominate that part in a cell.", "known_error": "These weren't themselves checked against measurements. In 356 oxide cells both constants were a median 2% above those of a method in VASP, whose static constant erred by about 25% against measured oxides. That one was 1.6 to 1.8 times too high for five of nine films with much La or Zr, and only 0.4 to 0.6 of the four highest measured constants, those of Nb₂O₅, SrTa₂O₆, LaLuO₃ and a bismuth borate.", "electronic_dielectric_constant": 3.98, "static_dielectric_constant": 14.4, "mean_born_charges_e": {"Ga": 2.95, "O": -2.02, "Sn": 3.91, "Zn": 2.14}}, "run_times": ["r²SCAN+rVV10 relaxation, perturbation theory with a field and Allen–Feldman sums in our DFT code (98 atoms): 639 s on 16 vCPUs (AMD EPYC)."]}